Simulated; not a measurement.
{"formula": "SnSe", "space_group": "Pnma", "property": "surface energy and band edges", "of": {"face": "(0 1 1)", "termination": "Se, with Sn at 0.31 Å beneath it as cut"}, "method": {"name": "r²SCAN+rVV10 on a slab, with HSE06 for the band edges that are marked so", "program": "dft", "known_error": "In our tests on ten faces, ionisation energies were on average 0.4 eV off in HSE06 and 0.8 in r²SCAN, and up to 1.1 and 1.7 too low (MgO), and seven faces' affinities 0.3 and 0.4 eV off on average, and up to 0.9 and 1.2; the surface energy is untested."}, "notes": ["The band edges are the crystal's own, and leave out the face's states in the gap.", "Layers, chains or molecules can stay where the learned potential left them, with forces under the limit, so the outer atoms' moves are unsure.", "The slab is bare and stoichiometric. A learned potential (PET-OMat) chose its cut and starting positions, from which r²SCAN+rVV10 relaxed it, with its middle held. A reconstruction may have been missed.", "The values leave out spin–orbit coupling."], "caution": "Some of these results are doubtful; see the notes after them.", "structure": {"cell": {"a": 11.528, "b": 4.121, "c": 4.576}, "sites": [["Sn", "4c", 0.1179, 0.25, 0.1161], ["Se", "4c", 0.3536, 0.25, 0.0145]], "relaxed_in": "r²SCAN+rVV10", "starting_structure": "a calculated one from the Materials Project", "slab": {"atoms": 48, "thickness_A": 18.4, "surface_cell": {"a": 6.16, "b": 11.53, "gamma": 90.0}}}, "values": {"surface_energy_J_per_m2": 0.47, "ionisation_energy_eV": 4.96, "electron_affinity_eV": 4.09, "ionisation_energy_hse06_eV": 5.05, "electron_affinity_hse06_eV": 4.01, "gap_at_face_eV": 0.75, "empty_surface_states_below_conduction_bottom_eV": 0.12, "tensile_surface_stress_averaged_over_directions_N_per_m": 0.2, "outer_atoms_move_out_from_slab_middle_A": {"Se": -0.21}}, "measured": ["Measured on SnSe (orthorhombic (GeS-type, Pnma)): electron affinity 4.03 eV ((100) face, photoemission plus optical absorption).", "Measured on SnSe (orthorhombic (GeS-type, Pnma)): ionisation energy 4.92 eV ((100) face, XPS secondary cut-off)."], "ground_state": {"method": "r²SCAN+rVV10", "program": "dft", "energy_above_hull_meV_per_atom": 0, "magnetic_order": "none"}, "notes_on_the_results": {"notes": ["The surface energy isn't converged with thickness: a thinner slab gives 0.38 J/m².", "The surface stress isn't converged with thickness: a thinner slab gives -0.1 N/m.", "The cut breaks 5.6 Sn–Se (2.77 Å) bonds per nm², besides 5.6 Sn–Se (3.45 Å) and 2.8 Sn–Sn (3.57 Å) contacts, for the two new faces together.", "Another cut of this face gives 0.44 J/m².", "The remaining notes are on the crystal's structure and ground state.", "At its size, the gap in r²SCAN+rVV10 is typically 20 to 40% too narrow, by our tests, and can be under half the real one."]}, "run_times": {"this_property": ["The learned potential PET-OMat, first guess at the structure, which DFT may not use (8 atoms): 15 s on 4 vCPUs (AMD EPYC).", "The learned potential PET-OMat, screening and relaxations of candidate slabs, 3 runs (at most 128 atoms): from 43 s (1 face) to 2.8 min (12 faces) on 16 vCPUs, summing to 4.3 min.", "r²SCAN+rVV10 relaxation in a fixed cell (8 atoms, 16 k-points, cell with vacuum, 5 steps): 47 s on 4 vCPUs (AMD EPYC).", "r²SCAN+rVV10 relaxation in a fixed cell, 7 runs (cell with vacuum): from 39 s (16 atoms, 16 k-points, 5 steps) to 6.1 min (48 atoms, 6 k-points, 7 steps) on 16 vCPUs (AMD EPYC), summing to 22 min.", "r²SCAN+rVV10 single point, 9 runs: from 7 s (8 atoms, 64 k-points) to 8.4 min (32 atoms, 4 k-points, cell with vacuum) on 4 vCPUs, summing to 12 min.", "r²SCAN+rVV10 single point, 7 runs (cell with vacuum): from 22 s (32 atoms, 6 k-points) to 64 s (48 atoms, 8 k-points) on 16 vCPUs (AMD EPYC), summing to 4.8 min.", "r²SCAN+rVV10 single point with band energies, 4 runs (cell with vacuum): from 16 s (16 atoms, 25 k-points, bands at 33 k-points) to 3.0 min (40 atoms, 10 k-points, bands at 21 k-points) on 16 vCPUs, summing to 7.0 min.", "r²SCAN+rVV10 single point with band energies, 2 runs (8 atoms, bands at 1 k-point): 7 s (72 k-points) and 8 s (36 k-points) on 4 vCPUs (AMD EPYC).", "HSE06 single point with band energies (8 atoms, 72 k-points, bands at 5 k-points): 3.9 min on 16 vCPUs (Intel Xeon).", "HSE06 single point, 4 runs (cell with vacuum): from 19 s (8 atoms, 9 k-points) to 72 min (32 atoms, 6 k-points) on 16 vCPUs (AMD EPYC), summing to 2.0 h.", "Together these used 44 vCPU-hours.", "These runs were for 4 cuts of its faces together."]}}